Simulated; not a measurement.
{"formula": "Rb2SeI2Cl4", "space_group": "I4/m", "property": "point defect", "of": {"defect": "I on Cl's site"}, "method": {"name": "r²SCAN+rVV10 supercell at one k-point, searched from several starting structures in PBEsol, corrected for its size, and set against HSE06's band edges", "program": "VASP 6.6.1, with our DFT code for the band edges and the permittivity, and pydefect 0.10.1 for the correction"}, "notes": ["Charges from +2 to −2 were calculated, in a supercell of 54 atoms whose images lie 12.6 Å apart. There, at one mean-value k-point, away from Γ, VASP relaxed 17 defect structures with PBEsol, and then, with r²SCAN+rVV10, the best at each charge that the defect held. A relaxation stops, often at its first step in the second functional, once it is predicted to gain under 4 meV more in the first or 8 meV in the second, and that gain is counted. One that runs out of steps may have up to 50 meV left. The size correction (after Kumagai and Oba) uses a static permittivity of 8.0 to 11.1 by axis.", "An electron that might trap itself beside it wasn't sought. Only the nearest neighbours are listed, so longer bonds may be left out.", "The remaining notes are on the crystal's structure and ground state.", "The gap of a halide in r²SCAN+rVV10 is typically 25 to 35% too narrow, by our tests.", "With spin–orbit coupling a gap in r²SCAN+rVV10 is usually too narrow, so it needn't be nearer the real one than the gap without."], "caution": "Some of these results are doubtful; see the notes after them.", "structure": {"cell": {"a": 7.555, "c": 10.117}, "sites": [["Rb", "4d", 0, 0.5, 0.25], ["Se", "2a", 0, 0, 0], ["I", "4e", 0, 0, 0.2762], ["Cl", "8h", 0.2048, 0.2466, 0]], "relaxed_in": "r²SCAN+rVV10", "starting_structure": "a calculated one, made by putting other elements into a structure from the Materials Project or the Crystallography Open Database and relaxing it with the learned potential PET-OMat"}, "values": {"stable_charges": null, "transition_levels": null, "formation_energy_with_fermi_level_at_valence_band_top_eV": null, "formation_energy_with_fermi_level_in_mid_gap_eV": null}, "ground_state": {"method": "r²SCAN+rVV10", "program": "our DFT code", "energy_above_hull_meV_per_atom": 37, "magnetic_order": "none"}, "notes_on_the_results": {"notes": ["The band edges are HSE06's, by our DFT code, 2.0 eV apart. Aligned by the mean electrostatic potential, HSE06's valence-band top lies 0.18 eV below r²SCAN+rVV10's, and its conduction-band bottom 0.20 eV above r²SCAN+rVV10's, whose gap is 1.62 eV with the supercell's settings. These values leave out spin–orbit coupling, which narrows the ground state's gap by 0.18 eV. Unless it is said below, a deep level stays put while those edges move, so its depth changes by that edge's shift.", "The defect's levels aren't settled, since at a charge of −2 the whole cell rearranged. Started from the same rearrangement, the perfect supercell gains nothing that matters in PBEsol, so the rearrangement is the defect's own, and reaches too far for this cell.", "The study goes on without counting those runs of the defect, so none of the numbers below is settled. That leaves no calculated state at a charge of −2, though one there may be stable. It may lie far lower, so any formation energy below may be far too high, and any charge beyond those that were calculated is a guess. As the Fermi level rises through the gap, the defect's charge goes from +1 to 0. (+1/0) lies 0.57 eV above the valence-band top and 1.44 eV below the conduction-band bottom: its hole traps itself on a pair of I that were 3.68 Å apart. That comes from the closed shell's own orbital, counted from the band edge, which avoids the self-interaction that spreads such a carrier. This level moves with that edge, so HSE06's shift is no part of its depth. This study doesn't try the perfect crystal, which may trap a hole as deeply by itself.", "At a charge of 0, it has 1 Se at 2.72 Å and 2 Rb at 3.72 to 3.75 Å, where Cl had 1 Se at 2.42 Å and 2 Rb at 3.53 to 3.85 Å. At a charge of +1 the defect has the trapped hole. It is shared by two I, which close from 3.68 to 3.30 Å and hold 37% and 28% of its orbital.", "Formation energy, not settled: 0.18 eV with the Fermi level in mid-gap (−0.38 eV at the valence-band top and 0.18 eV at the conduction-band bottom), with chemical potentials, counted from the elements at 0 K, of 0.00 eV for I and −0.88 eV for Cl, in equilibrium with solid RbCl from the Materials Project, solid SeI₃ from OQMD and solid Rb₂SeCl₆ from the Materials Project. By these energies the crystal can't form from Cl₂ and I₂ at 1000 K and 1 bar (−1.20 eV for Cl and −1.06 eV for I), so, of the growths that its competing phases allow, the one that needs the least of those gases is taken, whether or not it is the best. Where the energy is below zero, the defect would form until it had moved the Fermi level. These energies put the crystal 37 meV per atom above its competing phases of other formulas, so it is taken as level with them, which narrows the chemical potentials' range or fixes them.", "At a charge of +1 the defect can capture an electron from the conduction-band bottom, which frees 1.44 eV. Its luminescence isn't settled, since its levels aren't, so these numbers are only for information. The atoms then move, by 7.6 amu^½ Å in mass-weighted distance, and give 0.58 eV to phonons, so the emission peaks at 0.85 eV. Of that relaxation, 0.19 eV is the correction for the cell's size, mostly for the ions' polarisation beyond it. The motion and its forces are only those within the cell. By the forces that set off that motion, the phonons' mean energy is 19 meV, and so the Huang–Rhys factor is 31. That makes the band 0.24 eV wide at half its height in the cold, and 0.42 eV at 300 K. The two states' parabolas cross 0.31 eV up, which is the classical barrier to capture without light. Any error in HSE06's gap passes into these energies.", "At a charge of −2 at least one starting structure didn't settle, or rearranged the whole cell, and is left out.", "These further numbers aren't settled. A state at a charge of −2 isn't counted, since the whole cell rearranged. If it is counted, then by r²SCAN+rVV10's own states, at +2, +1, 0 and −2, without the trapped one, (0/−2) lies 0.13 eV below the conduction-band bottom."], "on_the_method": {"known_error": "This sort of defect wasn't checked systematically, but donors' levels deeper than 0.1 eV were 0.4 eV from measured ones on average, and anion vacancies' 0.6 eV; formation energies were 0.5 eV off for Schottky and Frenkel pairs, nearly all in halides, and a like calculation of neutral oxygen vacancies was 0.8 eV off."}}, "run_times": {"this_property": ["Our DFT code, r²SCAN single point, 2 runs (9 atoms): 6 s (3×3×3 k-mesh) and 9 s (5×5×5 k-mesh) on 4 vCPUs (Intel Xeon).", "Our DFT code, r²SCAN single point with band energies, 3 runs (9 atoms): from 11 s (3×3×3 k-mesh, bands at 46 k-points) to 15 s (4×4×4 k-mesh, bands at 4 k-points) on 4 vCPUs (Intel Xeon), summing to 37 s.", "Our DFT code, HSE06 single point with band energies (9 atoms, 3×3×3 k-mesh, bands at 4 k-points): 43 s on 16 vCPUs (Intel Xeon).", "Our DFT code, r²SCAN DFPT Γ-point phonons, permittivity and Born charges with their ground state (9 atoms, 4×4×4 k-mesh, 6×6×6 k-mesh for the density and further k-points of its own for the field's response): 74 s on 16 vCPUs (Intel Xeon).", "pydefect, finite-size charge corrections, 22 runs: 1 to 6 s each on 4 vCPUs (AMD EPYC), summing to 65 s.", "Its runs, timed or not, include those on the perfect crystal, and any on an element, but not those behind its hull of competing phases."]}}